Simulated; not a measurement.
{"property": "core-level binding energies and their shifts (XPS)", "surface": "α-cristobalite SiO₂(101) with 4.9 single silanols per nm²", "species": "What this step leaves on the surface.", "step": "First ligand exchange, on α-cristobalite SiO₂(101) with 4.9 single silanols per nm²: SbCl₃ binds at O–H and loses Cl as HCl", "equation": "O–H* + SbCl₃ → O–SbCl₂* + HCl", "notation": "A star marks what is bound to the surface.", "molecules": ["SbCl₃, antimony trichloride", "HCl, hydrogen chloride"], "structure_from": "r²SCAN+rVV10 in our DFT code relaxed it, after a search with a learned potential. In that functional the step's energy is -0.03 eV, where a negative one is downhill. That doesn't show that the step occurs, and the product may have lower forms.", "series": ["Core levels after a step on several surfaces: SbCl₃ binds at X–H and loses Cl as HCl, changing the surface", "Core levels after a step on α-cristobalite SiO₂(101) with 4.9 single silanols per nm²: MCl₃ binds at O–H and loses Cl as HCl, changing the central atom M", "Core levels after a step on α-cristobalite SiO₂(101) with 4.9 single silanols per nm²: SbL₃ binds at O–H and loses L as HL, changing the ligand L"], "slab": "The slab was cut from the bulk crystal, with two sheets of tetrahedra. Its lowest layers are held at the bulk's places, and their cut bonds are capped with H. Its top was annealed with the learned potential PET-MAD-S 1.6, and r²SCAN+rVV10 then chose among several forms. Here its cell has 64 O, 32 Si, 15 H, Sb and 2 Cl in all, on 1.63 nm², which makes 0.61 of the added species per nm².", "definition": "A binding energy is the energy that takes one electron out of that atom's core shell, with the other electrons relaxed and the nuclei held, as in the main line of an X-ray photoelectron spectrum (XPS). It counts from the clean face's vacuum level, with the substrate's own lines held where they are on the clean face, as spectra are aligned in practice. A measured spectrum counts from the sample's Fermi level, and so lies several eV lower, so it's the distances between the lines here, the substrate's included, that compare with one. A shift is this line less the other, so that a positive one is a higher binding energy. Its initial-state part is the change in the depth of the shell's Kohn–Sham level without a hole, and its final-state part is the rest, which is negative where the hole is better screened. Satellites, multiplets and vibrations are left out.", "method": "Plane-wave PAW DFT in VASP 6.6.1, in r²SCAN, HSE06 and PBEsol, all on that one structure, with a cutoff of 450 eV, real-space projectors, Gaussian smearing of 0.05 eV, the Γ point, and the Coulomb kernel cut off across the vacuum. The PAW files are O, Si_GW, H, Sb_d_GW and Cl_GW. Each energy is the difference of two self-consistent total energies, with and without the hole (ΔSCF). The hole is spherical and has no spin, and the rest of the core is frozen. The runs have no spin. The electron leaves the slab. Our own classical correction turns the thin slab, with a hole in every cell, into a thick solid with one hole. It treats the hole as a charge in a layered dielectric (after Komsa and Pasquarello, Phys. Rev. Lett. 110, 095505, 2013), whose permittivity is the slab's own answer to a field in r²SCAN. With a hole the bands' fillings are held, with few or no empty bands, so VASP's warnings of too few bands and of their order are expected. The energy is minimised until a step gains under 3 meV, or for at most 16 steps (twice, if those still gain over 30), in PBEsol from the ground state's orbitals, and then in each other functional from the last one's. That aims at the state which grows out of the ground state, though where the hole pulls an empty level down, electrons can drift into it. Charges are Bader's, from critic2, and count the hole's own. They're only a rough guide to a shift, since a hole makes its atom's basin swell, and the border between two atoms of one element moves easily. So a species' gain of Bader electrons overstates what the hole draws from the slab, most of all where its atom is bonded to the surface. A bond here is a distance within about 0.4 Å of the sum of two covalent radii.", "scale": "The calculation gives only differences, so each functional is made to match one measured line of each element, which no shift depends on: Sb 3d5/2 at 528.2 eV from the Fermi level in antimony (as given by the X-Ray Data Booklet), with HSE06 made to match r²SCAN on SbH3 gas instead; Cl 2p3/2 at 207.39 eV in HCl gas (as given by Beach, 1985); O 1s at 539.9 eV in H2O gas (as given by Ozaki et al., 2016); Si 2p3/2 at 107.1 eV in SiH4 gas (our estimate from the 107.3 eV that Ozaki et al., 2016 give for Si 2p, which we take for the doublet's centre). ", "known_errors": "Our lab check was on OH, water and small molecules on oxides, half of them on TiO₂. r²SCAN missed 14 measured shifts between two lines of one element in one sample by 0.30 eV on average, or 11% of their mean size (HSE06 by 0.31 eV and PBEsol by 0.29 eV), and by 1.1 at most, and had the right sign in 14 of the 14 of 0.2 eV or more. It missed 4 distances between lines of unlike elements by 0.34 eV on average, or 0.16% (HSE06 by 0.26 eV and PBEsol by 0.53 eV), and by 0.5 at most. That met our own marks. It had no case like this one, with such a species on this sort of substrate, so these values' errors may be larger. The scale of Sb is set in a metallic crystal, and carries over to other materials less well. On such scales r²SCAN's binding energies of gases were off from measurements by -0.1 to +0.1 eV for Sn, -1.2 to -0.3 eV for Ti, -1.1 to -0.3 eV for Cr, +0.3 to +0.4 eV for Fe and +0.2 to +0.9 eV for Co (at most 0.3%), and no other element was tested. A distance between such a line and another element's has that error too, and shifts between like compounds should be surer. On the molecules by which we chose the PAW files, r²SCAN's shifts differed on average from those of all-electron PySCF, whose whole core relaxes, by 0.01 eV for Sb (0%; 3 molecules; 0.03 eV in the final-state part alone), 0.09 eV for Cl (3%; 7 molecules; 0.03 eV in the final-state part alone), 0.03 eV for O (2%; 8 molecules; 0.05 eV in the final-state part alone) and 0.18 eV for Si (7%; 6 molecules; 0.11 eV in the final-state part alone). In tests on a few insulators and semiconductors, a line moved by 0.03 eV on average and 0.16 at most with the holes twice as far apart, at the same coverage (21 holes, in PBEsol); by 0.03 eV on average and 0.10 at most with a thicker slab (9 holes, in PBEsol); by 0.01 eV on average and 0.08 at most with a finer k-mesh (15 holes, in PBEsol); by 0.03 eV on average and 0.13 at most with a cutoff of 600 eV and exact projectors (9 holes, in r²SCAN). Between our thin slabs of one compound, the distance of the substrate's own lines from each other varies by up to about 0.4 eV (0.7 in SrTiO₃). No shift of a surface species from a free molecule was checked against measurements, and such a one also has the error of the face's vacuum level. The lines are for this coverage, and include the field of the species in the other cells. In three PBEsol tests outside metals, a quarter of the coverage moved a line by 0.14 to 0.37 eV, or 14 to 27% of the species' change to the vacuum level. A line also depends on its structure: bonds 0.02 Å shorter moved one molecule's Hf 4f by 0.22 eV.", "substrate": {"about": "Its own lines are of a hole on one atom near the clean slab's middle, which is only 4 Å under its outermost atoms, moved by their initial-state shifts to the mean of that element's atoms there.", "binding_energy_eV": {"Si 2p3/2": {"r²SCAN": 108.64, "HSE06": 108.69, "PBEsol": 108.4}, "O 1s": {"r²SCAN": 537.97, "HSE06": 537.95, "PBEsol": 537.94}}, "electronic_permittivity_in_the_slab's_middle_in_r²SCAN": 2.2, "change_of_the_vacuum_level_from_the_clean_face's_in_r²SCAN_eV": 0.11}, "lines": [{"line": "Sb 3d5/2", "atom": "Sb1", "which_is": "Sb in Cl2Sb, bonded to 2 Cl, and to O of the surface", "atoms_like_it_with_itself": 1, "bond_lengths_ang": {"Cl": [2.36, 2.41], "surface O": [1.93]}, "height_over_the_clean_face's_outermost_heavy_atom_ang": 1.2, "doubt": "Its energy was slow to settle, probably as electrons drifted into a level that the hole pulls down. So every functional's value may include some or all of that transfer, and a measured line may be split, or lie higher. ", "binding_energy_eV": {"r²SCAN": 536.63, "HSE06": 536.8, "PBEsol": 536.52}, "in_r²SCAN": {"bader_charge_without_and_with_the_hole_e": [1.84, 2.12], "species'_gain_of_bader_electrons_with_the_hole": 0.26, "correction_for_the_hole's_images_already_included_eV": 2.19}}, {"line": "Cl 2p3/2", "atom": "Cl2", "which_is": "Cl in Cl2Sb, bonded to Sb", "atoms_like_it_with_itself": 2, "bond_lengths_ang": {"Sb": [2.36]}, "height_over_the_clean_face's_outermost_heavy_atom_ang": 2.3, "doubt": "Its energy was slow to settle, probably as electrons drifted into a level that the hole pulls down. So every functional's value may include some or all of that transfer, and a measured line may be split, or lie higher. ", "binding_energy_eV": {"r²SCAN": 204.58, "HSE06": 204.59, "PBEsol": 204.6}, "in_r²SCAN": {"bader_charge_without_and_with_the_hole_e": [-0.57, 0.1], "species'_gain_of_bader_electrons_with_the_hole": 0.15, "range_of_the_like_atoms'_initial-state_shifts_from_this_one_eV": [0.0, 0.12], "correction_for_the_hole's_images_already_included_eV": 2.25}}, {"line": "O 1s", "atom": "O3", "which_is": "surface O bonded to Si, and to Sb of the species", "atoms_like_it_with_itself": 1, "bond_lengths_ang": {"Si": [1.6], "species Sb": [1.93]}, "height_over_the_clean_face's_outermost_heavy_atom_ang": -0.4, "doubt": "Its energy was slow to settle, probably as electrons drifted into a level that the hole pulls down. So every functional's value may include some or all of that transfer, and a measured line may be split, or lie higher. ", "binding_energy_eV": {"r²SCAN": 537.07, "HSE06": 537.03, "PBEsol": 537.09}, "shifts": [{"from": "the substrate's own line", "eV": {"r²SCAN": -0.91, "HSE06": -0.93, "PBEsol": -0.85}, "initial-state_part_in_r²SCAN_eV": -0.26, "final-state_part_in_r²SCAN_eV": -0.65}], "in_r²SCAN": {"bader_charge_without_and_with_the_hole_e": [-1.47, -0.85], "correction_for_the_hole's_images_already_included_eV": 2.08}}], "agreement_of_the_functionals": {"shifts_whose_sign_they_agree_on": 1, "shifts_whose_sign_they_disagree_on": 0, "their_mean_span": "0.08 eV, or 8% of the shifts' mean size"}, "clean_face's_top_atoms'_binding_energies_in_r²SCAN_eV": ["O bonded to H and Si, 0.3 Å deep: 538.52", "O bonded to 2 Si, 1.3 Å deep: 538.13", "O bonded to 2 Si, 1.9 Å deep: 538.04", "O bonded to 2 Si, 2.9 Å deep: 537.98"], "structure": {"about": "In Å, with z along the outward normal. The atoms with lines are numbered, and the rest of the species and the slab's nearest atoms follow.", "cell_ang": [[12.857, 0.0, 0.0], [-2.052, 12.692, 0.0], [0.0, 0.0, 21.0]], "atoms": ["Sb1 0.00 0.00 0.00", "Cl2 0.29 -2.07 1.10", "O3 -0.76 -0.80 -1.59", "Cl -2.21 0.46 0.86", "Si -0.83 -1.52 -3.02", "O -0.28 -0.47 -4.13", "H -1.76 2.43 -0.83", "O -2.34 -1.98 -3.37", "O 0.06 -2.87 -3.07", "H -4.18 1.57 -0.74", "O -0.85 2.61 -1.12", "O 2.71 -0.64 -1.16", "O 1.68 0.93 -2.94", "Si 0.52 0.94 -4.08", "H 2.88 -1.58 -1.07", "O -3.68 0.21 -3.11", "O -4.24 2.20 -1.47"]}, "run_times": ["the ground state of a slab in VASP, in PBEsol and then r²SCAN and then HSE06, with its answer to a field (114 atoms): 3,342 s on 16 vCPUs (AMD EPYC).", "a core hole of a slab in VASP, in PBEsol and then r²SCAN and then HSE06, 3 runs (114 atoms): 1,602 to 2,074 s each on 16 vCPUs (AMD EPYC, Intel Xeon)."]}